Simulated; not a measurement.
{"formula": "V5O9", "space_group": "P-1", "property": "surface energy and work function", "of": {"face": "(0 0 1)", "terminations": ["O, with O at 0.44 Å and 2 V at 0.61 Å beneath it as cut", "O, with V2O at 0.49 Å beneath it as cut"]}, "method": {"name": "r²SCAN on a slab", "program": "dft", "known_error": "In our r²SCAN tests on four faces of Fe and Ni, work functions were 0.25 to 1.0 eV too low, and Fe's mean surface energy matched measurement; other magnets' are untested."}, "notes": ["The slab was started in the crystal's magnetic order, and no other was tried at the face.", "The surface stress is rough: in our test on one face of a metal, it went from 0.8 to 1.9 N/m with the mesh and the thickness.", "The moments are sizes, for each element's outermost atoms, however deep those lie. Each is within a sphere whose radius is about 0.4 of its atom's shortest bond, so a change in that bond at the face changes the value by that alone.", "The cut breaks 16.6 V–O (1.86 to 1.98 Å) bonds per nm², for the two new faces together.", "The slab's two sides differ, so its energy and stress are their means, and any pair of numbers is in the order of the terminations.", "The slab's atoms weren't shaken in DFT, so any distortion that orders the orbitals at the face may have been missed. In our tests with a U on six faces whose ions have a choice of orbitals, shaking lowered two surface energies, by 12 and 23%.", "The slab is bare and stoichiometric. A learned potential (PET-OMat) chose its cut and starting positions, from which r²SCAN relaxed it, with its middle held. A reconstruction may have been missed, and no other thickness was tried.", "The remaining notes are on the crystal's structure and ground state.", "Without a U, r²SCAN can turn an insulating oxide or halide with moments into a metal.", "r²SCAN can give a metal moments that are too large, or that the real one lacks, and can choose the wrong order."], "caution": "Some of these results are doubtful; see the notes after them.", "structure": {"cell": {"a": 5.484, "b": 6.984, "c": 8.365, "alpha": 69.44, "beta": 74.99, "gamma": 70.58}, "sites": [["V", "1a", 0, 0, 0], ["V", "1c", 0, 0.5, 0], ["V", "2i", 0.2769, 0.1786, 0.5766], ["V", "2i", 0.28, 0.677, 0.5785], ["V", "2i", 0.3424, 0.666, 0.2016], ["V", "2i", 0.3502, 0.1569, 0.205], ["O", "2i", 0.0274, 0.6863, 0.7593], ["O", "2i", 0.059, 0.705, 0.419], ["O", "2i", 0.0894, 0.6921, 0.0788], ["O", "2i", 0.2581, 0.9654, 0.1393], ["O", "2i", 0.2853, 0.9918, 0.7999], ["O", "2i", 0.312, 0.9694, 0.46], ["O", "2i", 0.375, 0.3478, 0.9779], ["O", "2i", 0.4068, 0.3507, 0.3234], ["O", "2i", 0.4198, 0.3656, 0.6337]], "relaxed_in": "r²SCAN", "starting_structure": "a calculated one from the Materials Project", "slab": {"atoms": 56, "thickness_A": 15.5, "surface_cell": {"a": 5.48, "b": 6.98, "gamma": 70.6}}}, "values": {"mean_surface_energy_J_per_m2": 1.28, "work_function_eV": [4.74, 4.43], "mean_tensile_surface_stress_averaged_over_directions_N_per_m": -0.1, "outer_atoms_move_out_from_slab_middle_A": [{"O": 0.07}, {"O": 0.27}], "moment_within_spheres_of_topmost_atoms_μB": [{"V": {"least": 0.8, "greatest": 1.28}}, {"V": {"least": 0.9, "greatest": 1.51}}], "their_moment_within_spheres_in_the_crystal_μB": [{"V": 1.27}, {"V": 1.16}]}, "ground_state": {"method": "r²SCAN", "program": "dft", "energy_above_hull_meV_per_atom": 0, "magnetic_order": "ferromagnetic"}, "notes_on_the_results": {"notes": ["In r²SCAN+U (U = 1 eV on V) the crystal has a gap of 0.31 eV. Here it's relaxed and cut without the U, which our slabs keep only for closed shells, or for magnets with a clear gap. The slab's d or f electrons may still have settled in other orbitals than the crystal's, which isn't checked directly.", "Another cut of this face gives 1.28 J/m², as the mean of its two sides.", "The remaining notes are on the crystal's structure and ground state.", "The crystal's relaxation began in space group P1 with 28 atoms in the primitive cell, and ended within 0.03 Å of the higher symmetry of space group P-1."]}, "run_times": {"this_property": ["The learned potential PET-OMat, first guess at the structure, which DFT may not use (28 atoms): 11 s on 4 vCPUs (AMD EPYC).", "The learned potential PET-OMat, screening and relaxations of candidate slabs, 4 runs: from 87 s (at most 96 atoms, 1 face) to 5.0 min (at most 96 atoms, 12 faces) on 16 vCPUs, summing to 11 min.", "r²SCAN relaxation in a fixed cell, 6 runs (spin-polarised, cell with vacuum): from 3.3 min (56 atoms, 42 k-points, 10 steps) to 26 min (112 atoms, 18 k-points, 11 steps) on 16 vCPUs, summing to 78 min.", "r²SCAN single point, 9 runs (spin-polarised): from 2.3 min (28 atoms, 720 k-points) to 23 min (112 atoms, 32 k-points, cell with vacuum) on 16 vCPUs, summing to 69 min.", "Together these used 42 vCPU-hours.", "These runs were for 6 cuts of its faces together."]}}